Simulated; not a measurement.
{"formula": "Bi4SeS5", "space_group": "C2/m", "property": "point defect", "of": {"defect": "S vacancy", "site": ["S", "4i", 0.3327, 0, 0.6524]}, "method": {"name": "r²SCAN+rVV10 supercell at one k-point, searched from several starting structures in PBEsol, corrected for its size, and set against HSE06's band edges", "program": "VASP 6.6.1, with our DFT code for the band edges and the permittivity, and pydefect 0.10.1 for the correction", "known_error": "Seven anion vacancies' levels were 0.6 eV from measured ones on average; formation energies were 0.5 eV off for Schottky and Frenkel pairs, nearly all in halides, and a like calculation of neutral oxygen vacancies was 0.8 eV off."}, "notes": ["The remaining notes are on the crystal's structure and ground state.", "The ground state's two gaps alone don't show whether spin–orbit coupling has inverted the bands.", "Without spin–orbit coupling, the gap in r²SCAN+rVV10 of a compound of Pb, Bi or Po can be far wider than the real one, as it is in PbTe and Bi₂Te₃.", "With spin–orbit coupling a gap in r²SCAN+rVV10 is usually too narrow, unless the bands are inverted, so it needn't be nearer the real one than the gap without."], "caution": "Some of these results are doubtful; see the notes after them.", "structure": {"cell": {"a": 17.618, "b": 4.066, "c": 8.15, "beta": 105.84}, "sites": [["Bi", "4i", 0.1827, 0, 0.1146], ["Bi", "4i", 0.4844, 0, 0.7229], ["Se", "2a", 0, 0, 0], ["S", "2c", 0, 0, 0.5], ["S", "4i", 0.3377, 0, 0.1353], ["S", "4i", 0.3327, 0, 0.6524]], "relaxed_in": "r²SCAN+rVV10", "starting_structure": "a calculated one from the Alexandria database"}, "values": {"host_band_gap_eV": 0.99, "stable_charges": [2, 1, 0], "further_charges_may_be_stable": true, "transition_levels": [{"charges": "+2/+1", "above_valence_band_eV": 0.98, "below_conduction_band_eV": 0.0, "kind": "shallow donor"}, {"charges": "+1/0", "above_valence_band_eV": 0.99, "below_conduction_band_eV": 0.0, "kind": "shallow donor"}], "formation_energy_with_fermi_level_at_valence_band_top_eV": {"+2": -1.87, "+1": -0.88, "0": 0.1}, "formation_energy_with_fermi_level_in_mid_gap_eV": -0.88, "growth_for_these_energies": {"favours_the_defect": "most", "chemical_potentials_from_elements_at_0_K_eV": {"S": -0.76}, "in_equilibrium_with": ["the phases into which the crystal would decompose, in its place", "elemental Bi", "solid Bi₂S₃ from the Materials Project"]}, "opposite_growth": {"chemical_potentials_from_elements_at_0_K_eV": {"S": -0.02}, "in_equilibrium_with": ["the phases into which the crystal would decompose, in its place", "elemental Se", "solid Bi₂S₃ from the Materials Project", "solid Bi₂Se₂S (structure by analogy)"], "adds_to_formation_energy_eV": 0.73}}, "ground_state": {"method": "r²SCAN+rVV10", "program": "our DFT code", "energy_above_hull_meV_per_atom": 102, "magnetic_order": "none"}, "notes_on_the_results": {"notes": ["Charges from +2 to 0 were calculated, in a supercell of 50 atoms whose images lie 10.7 Å apart. There, at one mean-value k-point, away from Γ, VASP relaxed nine defect structures with PBEsol, and then, with r²SCAN+rVV10, the best at each charge that the defect held. A relaxation stops, often at its first step in the second functional, once it is predicted to gain under 4 meV more in the first or 8 meV in the second, and that gain is counted. One that runs out of steps may have up to 50 meV left. The size correction (after Kumagai and Oba) uses a static permittivity of 62 to over 200 by axis. Of three sites it is on the one that is lowest at a charge of +2, by 0.42 and 0.98 eV in PBEsol. Its other charges were started only there, and on another site its levels may differ.", "Aligned by the mean electrostatic potential, HSE06's valence-band top lies 0.24 eV below r²SCAN+rVV10's, and its conduction-band bottom 0.02 eV above r²SCAN+rVV10's, whose gap is 0.73 eV with the supercell's settings. These values leave out spin–orbit coupling, which narrows the ground state's gap by 0.48 eV. Unless it is said below, a deep level stays put while those edges move, so its depth changes by that edge's shift.", "The level (+2/+1) is shallow: no deeper state of its electron was found by a search that began in PBEsol, and a hydrogen-like model with a calculated band mass of 0.23 free-electron masses binds it by under 0.01 eV. The level (+1/0) is shallow: no deeper state of its electron was found by a search that began in PBEsol, and a hydrogen-like model with a calculated band mass of 0.23 free-electron masses binds it by under 0.01 eV.", "At a charge of +2, its 3 nearest Bi (at first 2.57 to 2.85 Å away) move by 0.1 to 0.6 Å outwards.", "At a charge of 0 it or the atoms near it can rearrange, but the best such structure that was found misses being stable by 0.36 eV where it comes nearest: its 3 nearest Bi (at first 2.57 to 2.85 Å away) move by 0.1 to 0.6 Å outwards.", "These energies put the crystal 102 meV per atom above its competing phases of other formulas, so it is taken as level with them, which narrows the chemical potentials' range or fixes them.", "No run was made at a negative charge, since the search stops where PBEsol shows no level of the defect's own for more electrons, so such a state isn't ruled out.", "With the Fermi level less than 0.93 eV above the valence-band top its energy is below zero, so it would form until it had pushed the Fermi level back. No growth is in equilibrium with so unstable a crystal. Its own atoms' chemical potentials are on average 0.10 eV higher than those that are used, and one element's may be many times that, which would shift the formation energies, but not the levels."]}, "run_times": {"this_property": ["Our DFT code, r²SCAN single point, 2 runs (10 atoms): 6 s (36 k-points) and 20 s (160 k-points) on 4 vCPUs (Intel Xeon).", "Our DFT code, r²SCAN single point with band energies, 3 runs (10 atoms, 96 k-points): from 10 s (bands at 15 k-points) to 59 s (bands at 157 k-points) on 4 vCPUs (Intel Xeon), summing to 97 s.", "Our DFT code, HSE06 single point with band energies (10 atoms, 80 k-points, bands at 7 k-points): 4.8 min on 16 vCPUs (AMD EPYC).", "Our DFT code, r²SCAN single point with band energies (10 atoms, 80 k-points, bands at 4 k-points): 12 s on 4 vCPUs (AMD EPYC).", "Our DFT code, r²SCAN DFPT Γ-point phonons, permittivity and Born charges with their ground state (10 atoms, 96 k-points, 1,024-point k-mesh for the density and further k-points of its own for the field's response): 15 s on one H100 GPU.", "Our DFT code, r²SCAN DFPT Γ-point phonons with their ground state (10 atoms, 405 k-points): 34 min on 16 vCPUs (Intel Xeon 6975P-C).", "pydefect, finite-size charge corrections, 7 runs: 2 to 4 s each on 4 vCPUs (AMD EPYC), summing to 20 s.", "Its runs, timed or not, include those on the perfect crystal, and any on an element, but not those behind its hull of competing phases."]}}